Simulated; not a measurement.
{"formula": "Cu4P3Se4", "space_group": "P-1", "property": "surface energy and band edges", "of": {"face": "(1 0 0)", "termination": "Cu, with P at 0.25 Å beneath it as cut"}, "method": {"name": "r²SCAN on a slab, with HSE06 for the band edges that are marked so", "program": "dft", "known_error": "In our tests on ten faces, ionisation energies were on average 0.4 eV off in HSE06 and 0.8 in r²SCAN, and up to 1.1 and 1.7 too low (MgO), and seven faces' affinities 0.3 and 0.4 eV off on average, and up to 0.9 and 1.2; the surface energy is untested."}, "notes": ["The band edges given are the crystal's own.", "Broken P–P bonds may be left dangling, and a face that rebonds can have a far lower energy and other band edges.", "The surface stress is rough: in our test on one face of a metal, it went from 0.8 to 1.9 N/m with the mesh and the thickness.", "The cut breaks 5.6 Cu–Se (2.39 to 2.67 Å) and 1.4 P–P (2.22 Å) bonds per nm², besides 2.8 Cu–Cu (2.59 Å) contacts, for the two new faces together.", "The slab is bare and stoichiometric. A learned potential (PET-OMat) chose its cut and starting positions, from which r²SCAN relaxed it, with its middle held. A reconstruction may have been missed.", "The remaining notes are on the crystal's structure and ground state.", "r²SCAN puts Cu's and Ag's filled d levels too high, so such a compound's gap is typically 0.6 to 1.1 eV too narrow, and can close."], "caution": "Some of these results are doubtful; see the notes after them.", "structure": {"cell": {"a": 6.439, "b": 7.077, "c": 10.609, "alpha": 73.28, "beta": 75.19, "gamma": 77.37}, "sites": [["Cu", "2i", 0.1144, 0.0857, 0.0931], ["Cu", "2i", 0.1472, 0.5102, 0.2572], ["Cu", "2i", 0.295, 0.7882, 0.6907], ["Cu", "2i", 0.3739, 0.1213, 0.2552], ["P", "2i", 0.096, 0.0255, 0.5678], ["P", "2i", 0.1527, 0.3932, 0.9779], ["P", "2i", 0.3328, 0.5604, 0.0466], ["Se", "2i", 0.1943, 0.8424, 0.2917], ["Se", "2i", 0.2315, 0.4522, 0.7527], ["Se", "2i", 0.2904, 0.275, 0.4373], ["Se", "2i", 0.2925, 0.878, 0.9089]], "relaxed_in": "r²SCAN", "starting_structure": "a calculated one from the Materials Cloud three-dimensional crystals database, as copied in the data set Massive Atomic Diversity", "slab": {"atoms": 66, "thickness_A": 18.4, "surface_cell": {"a": 7.08, "b": 10.61, "gamma": 73.3}}}, "values": {"surface_energy_J_per_m2": 0.31, "ionisation_energy_eV": 5.36, "electron_affinity_eV": 4.29, "ionisation_energy_hse06_eV": 5.7, "electron_affinity_hse06_eV": 4.01, "work_function_eV": 5.4, "gap_at_face_eV": 0.0, "tensile_surface_stress_averaged_over_directions_N_per_m": 0.4, "outer_atoms_move_out_from_slab_middle_A": {"Cu": -1.01}}, "ground_state": {"method": "r²SCAN", "program": "dft", "energy_above_hull_meV_per_atom": 7, "magnetic_order": "none"}, "notes_on_the_results": {"notes": ["Relaxing moves Cu atoms by up to 1.2 Å, so the values are of a face that has rearranged, and may no longer end as it was cut.", "The face has states of its own at the Fermi level. Moments or a larger reconstruction could open a gap and lower the energy.", "HSE06 was run on a mesh that is coarse for a slab with no gap, so its band edges are less sure."]}, "run_times": {"this_property": ["The learned potential PET-OMat, first guess at the structure, which DFT may not use (22 atoms): 15 s on 4 vCPUs (AMD EPYC).", "The learned potential PET-OMat, screening and relaxations of candidate slabs, 3 runs (at most 128 atoms): from 2.6 min (1 face) to 11 min (14 faces) on 16 vCPUs (AMD EPYC), summing to 17 min.", "r²SCAN relaxation in a fixed cell, 8 runs (cell with vacuum): from 30 s (44 atoms, 6 k-points, 5 steps) to 2.6 min (66 atoms, 24 k-points, 6 steps) on 16 vCPUs (AMD EPYC), summing to 12 min.", "r²SCAN single point, 12 runs: from 14 s (22 atoms, 32 k-points) to 2.8 min (66 atoms, 48 k-points, cell with vacuum) on 16 vCPUs (AMD EPYC), summing to 13 min.", "r²SCAN single point with band energies, 2 runs: 14 s (22 atoms, 40 k-points, bands at 1 k-point) and 83 s (66 atoms, 8 k-points, bands at 17 k-points, cell with vacuum) on 16 vCPUs (AMD EPYC).", "r²SCAN single point with band energies (22 atoms, 18 k-points, bands at 1 k-point): 14 s on 4 vCPUs (AMD EPYC).", "HSE06 single point with band energies (22 atoms, 40 k-points, bands at 4 k-points): 53 s on 32 vCPUs (AMD EPYC).", "HSE06 single point, 3 runs (44 atoms, cell with vacuum): from 87 s (4 k-points) to 3.1 min (6 k-points) on 16 vCPUs (AMD EPYC), summing to 7.4 min.", "Together these used 14 vCPU-hours.", "These runs were for 3 cuts of its faces together."]}}